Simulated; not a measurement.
{"formula": "Sr2V2O7", "space_group": "P-1", "property": "large polarons", "method": {"name": "r²SCAN, by Fröhlich's model and Feynman's solution of it, from the band masses, the Born charges and the vibrations at Γ", "program": "dft", "known_error": "In our tests on six simple semiconductors and halides, the electrons' coupling lay within 20% of the value that follows from measurements in five (listed by Devreese, arXiv:cond-mat/0004497) and was half of it in CuCl (whose measured phonon we took from memory), and holes, edges of d or f bands and compounds of Pb, Bi or Po weren't tested."}, "notes": ["Masses are in electron masses, at the polar phonons' energy from each band edge, and α is the Fröhlich coupling. The model leaves out short-range forces, which can trap a carrier whatever its α.", "Here k is in the reciprocal vectors of the cell that is given.", "The remaining notes are on the crystal's structure and ground state.", "In our tests on thirteen oxides of pentavalent V, the gap in r²SCAN was from 13% narrower than the measured one to 30% wider, and more often wider."], "structure": {"cell": {"a": 7.051, "b": 7.098, "c": 12.981, "alpha": 99.21, "beta": 93.59, "gamma": 90.84}, "sites": [["Sr", "2i", 0.0751, 0.3419, 0.3444], ["Sr", "2i", 0.2469, 0.7335, 0.1536], ["Sr", "2i", 0.329, 0.2857, 0.6389], ["Sr", "2i", 0.3656, 0.874, 0.862], ["V", "2i", 0.1581, 0.8188, 0.4172], ["V", "2i", 0.1649, 0.196, 0.0891], ["V", "2i", 0.2205, 0.3987, 0.8909], ["V", "2i", 0.4453, 0.802, 0.6132], ["O", "2i", 0.0088, 0.3266, 0.5455], ["O", "2i", 0.0075, 0.8715, 0.8407], ["O", "2i", 0.0495, 0.9711, 0.3505], ["O", "2i", 0.0732, 0.2826, 0.9722], ["O", "2i", 0.0742, 0.4341, 0.7887], ["O", "2i", 0.3004, 0.6747, 0.3405], ["O", "2i", 0.3013, 0.3628, 0.1651], ["O", "2i", 0.3025, 0.6585, 0.6705], ["O", "2i", 0.3042, 0.9362, 0.5304], ["O", "2i", 0.3089, 0.0091, 0.0534], ["O", "2i", 0.3132, 0.6032, 0.9575], ["O", "2i", 0.3842, 0.3183, 0.4508], ["O", "2i", 0.3914, 0.2525, 0.8405], ["O", "2i", 0.4587, 0.034, 0.2901]], "relaxed_in": "r²SCAN", "starting_structure": "a calculated one from the Materials Project"}, "values": {"electron_frohlich_coupling": 13.4, "electron_polaron_binding_meV": null, "electron_polaron_mass_m_e": null, "hole_frohlich_coupling": 15.6, "hole_polaron_binding_meV": null, "hole_polaron_mass_m_e": null, "mean_longitudinal_polar_phonon_meV": 42}, "ground_state": {"method": "r²SCAN", "program": "dft", "energy_above_hull_meV_per_atom": 0, "magnetic_order": "none"}, "notes_on_the_results": {"notes": ["ε∞ is 3.42 and ε₀ is 10.5, and 1/ε∞ − 1/ε₀, as a mean over directions, is 0.197. The longitudinal polar modes that screen most lie between 19 and 119 meV. One mean stands for them only roughly.", "Electrons, at the zone-boundary point k = (0.5, 0, −0.5): the conductivity mass is 9.7, and α uses ⟨√m⟩² = 12. Summed over the polar modes, α is 13.42, and with a mean phonon of 42 meV the length √(ħ/2mω) is 2.7 Å. The polaron is bound by 930 meV, and its mass is 9200. With the band's anisotropy, the coupling adds to the polaron's mass, to first order, as α = 20.66 would in a round band. By direction and band, the masses run from about 3.1 to 49 or more, so one mass stands for them only roughly. The polaron's binding and mass count as no value, since so strongly coupled a carrier may well trap itself and hop, which a large polaron's model doesn't describe. Many carriers would lie further from the edge than the band was followed, so the conductivity mass and the polaron's mass are rough.", "Holes, at the zone-boundary point k = (0, 0.5, −0.5): the conductivity mass is 23, and α uses ⟨√m⟩² = 17. Summed over the polar modes, α is 15.62, and with a mean phonon of 42 meV the length √(ħ/2mω) is 2.3 Å. The polaron is bound by 1210 meV, and its mass is 23000. By direction and band, the masses run from about 7.4 to 33 or more, so one mass stands for them only roughly. The polaron's binding and mass count as no value, since so strongly coupled a carrier may well trap itself and hop, which a large polaron's model doesn't describe. Many carriers would lie further from the edge than the band was followed, so the conductivity mass and the polaron's mass are rough.", "Each band within 0.12 eV of an edge is calculated out to 0.4 Å⁻¹ from it, and interpolated smoothly between the calculated directions. The conductivity mass is from the carriers' mean squared speed in those bands, by Boltzmann's weights. Their kT is set to two fifths of the phonons' energy, so that a parabolic band's current would be carried at that energy.", "For the coupling and the range of masses, a band is taken as a parabola in each direction, which understates α and the polaron's mass where it flattens further out. Where it doesn't reach the phonons' energy, the parabola is fitted where it comes nearest to that, and is rough. In the coupling, a split-off band counts by its Boltzmann factor at 300 K, or is left out if it's over 0.04 eV away and flat in some direction. A polaron's mass is the conductivity mass times the factor that Feynman's whole solution gives for the ellipsoid that best fits its band."]}, "run_times": {"this_property": ["r²SCAN DFPT Γ-point phonons, permittivity and Born charges with their ground state (44 atoms, 18 k-points): 76 min on 16 vCPUs (AMD EPYC).", "r²SCAN single point with band energies, 2 runs (44 atoms, 18 k-points, bands at 189 k-points): 3.0 to 3.5 min each on 16 vCPUs (AMD EPYC).", "Together these used 22 vCPU-hours."]}}